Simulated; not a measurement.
{"formula": "Ba5Sr4", "space_group": "I4/mmm", "property": "magnetic ground state among collinear orders", "method": {"name": "r²SCAN", "program": "dft", "known_error": "On metals with no moment on V to Ni or in an f shell in our tests, it told rightly whether a magnet has a net moment or is an antiferromagnet in 4 of 7, gave moments to 7 of 18 that have no magnetic order, and made weak magnets' moments several times too large. Its competing phases and elements may have used any of our builds. Put on one zero, their energies agreed within 0.13 meV per atom in nine of ten, but about one magnetic run in fifty ended in another state."}, "notes": ["The polarisation is averaged over about 0.1 eV."], "caution": "Some of these results are doubtful; see the notes after them.", "values": {"magnetic_order": "ferromagnetic", "kind_of_order_is_decided_in_this_method": false, "net_moment_μB_per_formula_unit": 0.3, "magnetisation_T": 0.006, "spin_polarisation_at_fermi_level_percent": 29, "list_of_orders": [{"order": "spins opposed in all of the Ba1–Ba1 pairs at 10.76 Å (0.2 μB on Ba)", "energy_meV_per_magnetic_atom": -26}, {"order": "parallel spins", "energy_meV_per_magnetic_atom": -4.4}, {"order": "spins opposed in half of the Ba1–Ba1 pairs at 10.76 Å (0.2 μB on Ba)", "energy_meV_per_magnetic_atom": -1.6}, {"order": "parallel spins with another filling of the orbitals", "energy_meV_per_magnetic_atom": 49}]}, "structure": {"cell": {"a": 14.831, "c": 5.094}, "sites": [["Ba", "2a", 0, 0, 0], ["Ba", "8h", 0.3325, 0.3325, 0], ["Sr", "8i", 0.3397, 0, 0]], "relaxed_in": "r²SCAN", "starting_structure": "a calculated one from the Alexandria database"}, "ground_state": {"method": "r²SCAN", "program": "dft", "energy_above_hull_meV_per_atom": 2}, "notes_on_the_results": {"notes": ["By their coarse meshes of k-points, the list's energies can be several meV off.", "The magnetic order is undecided, since the runs disagree on how the lowest states rank. The values are for one of them. The moment lies between the atoms. DFT often gives a metal weak moments that the real one lacks, so this one's may not be real.", "This is the lowest state found from eight collinear starts. The list's distances and energies, per Sr, are from rougher runs with fewer k-points, on the structure to which parallel spins first relaxed. With the two compared states relaxed and with the full k-points, the lowest of them no longer lies lower. The list leaves out the state without moments, which lies at +53.", "The list's differences are far larger than the final runs', so its states probably have other fillings of the orbitals, and those differences aren't couplings of the spins."]}}